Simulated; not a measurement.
{"formula": "Ag6Ga2Al3", "space_group": "R-3m", "property": "relaxed structure and formation energy", "method": {"name": "r²SCAN", "program": "dft", "known_error": "On alloys and other crystals with few anions or none in our tests, it missed measured formation enthalpies by 0.05 eV per atom and volumes by 1.5% on average. Its competing phases and elements may have used any of our builds. Put on one zero, their energies agreed within 0.13 meV per atom in nine of ten, but about one magnetic run in fifty ended in another state."}, "notes": ["A learned potential took the relaxation's first steps, and DFT finished it. No distortion of lower symmetry was looked for, except any that an order of spins or orbitals brings, so the crystal may be unstable against one.", "The hull is built from a list of measured and predicted phases of these elements, in the same method. Most of those were relaxed by a learned potential and then loosely by DFT, which in a few left the potential's cell as it was.", "In our tests the cohesive energies of 22 transition metals missed by 0.4 eV per atom on average, and a compound carries its elements' errors in proportion.", "The states at the Fermi level are averaged over about 0.1 eV.", "A label such as Ag1 counts that element's sites, in the structure's order.", "The formation energy is relative to fcc Ag, α-Ga and fcc Al.", "Our list of phases has no other structure of this formula, so none was compared."], "structure": {"cell": {"a": 2.927, "c": 74.253}, "sites": [["Ag", "6c", 0, 0, 0.0895], ["Ag", "6c", 0, 0, 0.1826], ["Ag", "6c", 0, 0, 0.3633], ["Ga", "6c", 0, 0, 0.4538], ["Al", "3a", 0, 0, 0], ["Al", "6c", 0, 0, 0.2735]], "relaxed_in": "r²SCAN", "before_relaxation": {"source": "a calculated one from the Alexandria database", "space_group": "R-3m", "cell": {"a": 2.973, "c": 74.566}, "sites": [["Ag", "6c", 0, 0, 0.089], ["Ag", "6c", 0, 0, 0.1827], ["Ag", "6c", 0, 0, 0.3632], ["Ga", "6c", 0, 0, 0.4535], ["Al", "3a", 0, 0, 0], ["Al", "6c", 0, 0, 0.2738]]}}, "values": {"formation_energy_eV_per_atom": 0.007, "energy_above_hull_meV_per_atom": 54, "cohesive_energy_eV_per_atom": 3.05, "band_gap_eV": 0.0, "states_at_fermi_level_per_eV_per_atom": 0.3, "unenhanced_sommerfeld_coefficient_mJ_per_K2_per_mol_of_atoms": 0.7, "density_g_per_cm3": 7.85, "volume_Å3_per_atom": 16.69, "magnetic_order": "none", "dimensions_of_bonding": 3, "is_polar": false, "nearest_neighbours_Å": {"Ag–Al": 2.77, "Ag–Ga": 2.81}, "neighbours": {"Ag1": "3 Al at 2.77 Å, 3 Ga at 2.85 Å and 6 Ag at 2.93 Å [cuboctahedron]", "Ag2": "3 Ga at 2.81 Å and 9 Ag (3 at 2.91 and 6 at 2.93 Å) [cuboctahedron]", "Ag3": "6 Al at 2.79 Å and 6 Ag at 2.93 Å [cuboctahedron]", "Ga": "6 Ag (3 at 2.81 and 3 at 2.85 Å) and 6 Ga at 2.93 Å [cuboctahedron]", "Al1": "6 Ag at 2.79 Å and 6 Al at 2.93 Å [cuboctahedron]", "Al2": "6 Ag (3 at 2.77 and 3 at 2.79 Å) and 6 Al at 2.93 Å [cuboctahedron]"}, "lowest_mixture_of_other_formulas": [{"formula": "Ag3Al", "space_group": "R3", "share_of_atoms": 0.545, "formation_energy_eV_per_atom": -0.064, "structure_is_from": "the Materials Project"}, {"formula": "AgAl", "space_group": "Pmmn", "share_of_atoms": 0.273, "formation_energy_eV_per_atom": -0.043, "structure_is_from": "Alexandria"}, {"formula": "Ga", "share_of_atoms": 0.182}], "energy_above_that_mixture_meV_per_atom": 54}, "notes_on_the_results": {"notes": ["No lower state came from starting with parallel or opposed spins."]}, "run_times": {"relaxation_and_ground_state": ["The learned potential PET-MAD, first guess at the structure, which DFT may not use (11 atoms): 10 s on 4 vCPUs (AMD EPYC).", "r²SCAN single point, 9 runs (11 atoms): from 9 s (196 k-points, spin-polarised, light settings) to 32 s (625 k-points) on 4 vCPUs (Intel Xeon), summing to 2.9 min.", "r²SCAN single point, 3 runs (22 atoms, spin-polarised, light settings): from 13 s (169 k-points) to 27 s (196 k-points) on 16 vCPUs (AMD EPYC), summing to 56 s.", "r²SCAN relaxation, 2 runs (11 atoms): 8 s (256 k-points, 5 steps) and 10 s (625 k-points, 4 steps) on 16 vCPUs.", "r²SCAN single point with band energies (11 atoms, 361 k-points, bands at 138 k-points): 9 s on 16 vCPUs (AMD EPYC).", "Together these used 34 vCPU-minutes."]}}